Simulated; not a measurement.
{"formula": "LuGaO3", "space_group": "P6_3cm", "property": "orbital make-up of the electronic states", "method": {"name": "r²SCAN, with Löwdin's projections of the states", "program": "our DFT code", "known_error": "In our tests on 61 crystals, our DFT code and VASP agreed within 0.05 eV on a centre and 1 point on a share nine times in ten, but another choice of orbitals often changes a share by 10 to 60% of itself, and typically moves a centre by 0.1 eV, or by 0.3 for an early metal's d and 0.7 for a metal's p."}, "notes": ["Our DFT code projects the states on free atoms' orbitals, made orthogonal by Löwdin's method, and our own script averages over energy, so counts and shares are approximate.", "A shell's centre is the mean energy of the middle 80% of its filled states, over all its element's atoms, and its marks are the means around their 10% and 90% points. Its count includes its share of the bonds, so a formally empty shell has one too.", "What a shell has below the lowest energy that is counted, as in the 2s bands of N, O and F, is left out, so its count can be short.", "Energies are from the valence-band top, and states are counted down to −12 eV, or −17 for Ga 4s. A shell may have gaps between its marks, so its centre is a mean and needn't be a level. Weight in a distant band can pull a mark far out, and the centre too.", "The shares of the highest filled and the lowest empty state are means over any states that are degenerate with them. Those within 0.3 eV can differ, since a flatter band nearby can outweigh that state.", "The d shell of Lu is wide enough to take in part of the neighbours' states, so its weight in the filled states can be too high.", "r²SCAN puts Lu's filled 4f levels too high, so their centre is too shallow, and their share of the highest filled states can be too high.", "These states are calculated without spin–orbit coupling, which would split Lu 4f.", "The remaining notes are on the crystal's structure and ground state.", "The gap in r²SCAN is typically 20 to 30% too narrow, by our tests."], "caution": "Some of these results are doubtful; see the notes after them.", "structure": {"cell": {"a": 5.933, "c": 11.615}, "sites": [["Lu", "2a", 0, 0, 0], ["Lu", "4b", "1/3", "2/3", 0.0426], ["Ga", "6c", 0.3342, 0, 0.2751], ["O", "2a", 0, 0, 0.2988], ["O", "4b", "1/3", "2/3", 0.2552], ["O", "6c", 0.3048, 0, 0.112], ["O", "6c", 0.3615, 0, 0.4369]], "relaxed_in": "r²SCAN", "starting_structure": "a calculated one from the Materials Project"}, "values": {"filled_shells": {"Lu 5d": {"electrons_per_atom": 1.2, "centre_eV": -2.6, "lower_mark_eV": -4.7, "upper_mark_eV": -0.8}, "Lu 4f": {"electrons_per_atom": 14.0, "centre_eV": -1.32, "lower_mark_eV": -1.8, "upper_mark_eV": -0.7}, "Ga 4s": {"electrons_per_atom": 0.5, "centre_eV": -5.57, "lower_mark_eV": -6.2, "upper_mark_eV": -3.2}, "Ga 4p": {"electrons_per_atom": 0.7, "centre_eV": -3.49, "lower_mark_eV": -5.0, "upper_mark_eV": -1.7}, "O 2p": {"electrons_per_atom": 4.9, "centre_eV": -2.17, "lower_mark_eV": -4.6, "upper_mark_eV": -0.3}}, "shares_within_0.3_eV_of_the_valence_band_top_percent": {"O 2p": 71, "Lu 4f": 25, "Lu 5d": 2, "the rest": 2}, "shares_within_0.3_eV_of_the_conduction_band_bottom_percent": {"Ga 4s": 41, "O 2p": 14, "Ga 4p": 2, "Lu 5d": 1, "the rest": 43}, "shares_of_the_highest_filled_state_percent": {"O 2p": 74, "Lu 4f": 21, "Lu 5d": 4, "the rest": 1}, "shares_of_the_lowest_empty_state_percent": {"Ga 4s": 42, "O 2p": 11, "the rest": 47}}, "ground_state": {"method": "r²SCAN", "program": "our DFT code", "energy_above_hull_meV_per_atom": 12, "magnetic_order": "none"}, "notes_on_the_results": {"notes": ["The rest of the states lies in shells that aren't named, such as most elements' outer s, or in no orbital, as between the atoms. At the conduction-band bottom it is so large that the named shells are a poor description. Most metals' empty p shells aren't projected on, so their neighbours' counts and shares take in part of that weight."]}, "run_times": {"this_property": ["Our DFT code, r²SCAN single point with density of states (30 atoms, 75 k-points, 605-point k-mesh for the density of states): 65 s on 16 vCPUs (AMD EPYC)."]}}